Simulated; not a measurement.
{"formula": "LaYGeS", "space_group": "R3m", "property": "optical response and colour of a metal", "method": {"name": "r²SCAN+rVV10", "program": "dft", "known_error": "In our tests on 21 metals, its reflectance near 633 nm missed the measured one by 4 percentage points in the median, but by 19 to 28 in copper, TiN and AuAl₂, and in an earlier test by 38 in VN."}, "notes": ["The spectrum is that of independent particles, without local fields or spin–orbit coupling. The free electrons' damping isn't calculated, but taken as 0.1 eV. The transitions between bands are smeared by 0.1 eV, and their lifetimes, which would smooth peaks and dips, are left out.", "A reflectance is a flat surface's at normal incidence, and the colour is that of its mirror reflection in daylight. They and ε are means over polarisations. The film is free-standing and has that mean ε, and the sunlight is AM1.5G. The sphere is far smaller than the wavelength, and a value for a range is a mean over photon energy.", "r²SCAN+rVV10 misplaces the f levels of La, so the transitions from or to them are unreliable.", "The lowest plasmon is taken as the first energy at which ε₁ rises through zero with an ε₂ under 2, or under 5 if that zero is sharp. The strongest peak of energy loss can lie far higher. Over 8 eV ε₁ often grazes zero, so the plasmon can be many eV wide, and another zero could have counted. Its energy hasn't been tested against measurement."], "values": {"unscreened_plasma_energy_of_free_electrons_eV": 1.99, "least_unscreened_plasma_energy_over_polarisations_eV": 1.72, "polarisation_of_plasmon_and_onset": "across c", "lowest_plasmon_eV": 13.15, "interband_onset_eV": null, "reflectance_percent": {"450 nm": 31, "550 nm": 32, "633 nm": 34, "650 nm": 34}, "permittivity_at_633_nm": {"ε1": 4.5, "ε2": 8.8}, "interband_ε2": {"0.5 eV": 19, "0.75 eV": 16, "1 eV": 15, "1.25 eV": 13, "1.5 eV": 12, "2 eV": 8.7, "3 eV": 8.5, "5 eV": 7.0}, "colour_CIELAB": {"L*": 64, "a*": 1, "b*": 1, "C*": 2}, "sunlight_absorbed_by_an_opaque_piece_percent": 62, "daylight_through_a_10_nm_film_percent": 46, "width_of_hyperbolic_range_eV": 0.0, "absorption_of_a_small_sphere_in_water_um2_per_um3": {"400 to 700 nm": 16, "700 to 1350 nm": 7.9}, "mean_interband_ε2_from_800_to_2500_nm": 15}, "structure": {"cell": {"a": 4.177, "c": 20.433}, "sites": [["La", "3a", 0, 0, 0], ["Y", "3a", 0, 0, 0.5013], ["Ge", "3a", 0, 0, 0.2466], ["S", "3a", 0, 0, 0.7559]], "relaxed_in": "r²SCAN+rVV10", "starting_structure": "a calculated one from the Alexandria database"}, "ground_state": {"method": "r²SCAN+rVV10", "program": "dft", "energy_above_hull_meV_per_atom": 58, "magnetic_order": "none"}, "notes_on_the_results": {"notes": ["The free electrons' plasma energy is 1.99 eV (2.1 across c and 1.7 along c). The plasmon is given for light polarised across c, where the crystal conducts best. That polarisation's ε₁ first rises through zero at 0.58 eV, but with an ε₂ of 22 that is too damped to count as a plasmon. The lowest zero that is sharp, or has little loss, is the plasmon at 13.15 eV.", "Up to 8 eV, the mean ε₂ of the transitions between bands has a local peak of 7.8 at 6.4 eV. For light polarised across c, the ε₂ of the transitions between bands is already over 1 at 0.3 eV, the lowest energy that is looked at, so no onset is given. A clear window, in which it stays under 1 just above the plasmon, is looked for only where the plasmon lies under 5 eV.", "At 633 nm, depending on the polarisation, it reflects 32% across c and 38% along c, a contrast of 7 points by the unrounded values.", "The absorption of a small sphere of it in water has no strong, clear peak between 0.5 and 5 eV, but rises to 47 μm² per μm³ by 5 eV. The sphere's plasmon needs ε₁ near −3.5 and a small ε₂.", "From 6.99 eV to 7.39 eV, ε₁ is negative for one polarisation and positive for another, and that is the widest of several such stretches. But to count as hyperbolic it has to be larger in size than ε₂ in both, and no such range is 0.05 eV wide. Within that stretch it comes nearest at 7.21 eV, where ε is −1.5 + 6.4i across c and 1.5 + 6.4i along c."]}, "run_times": {"this_property": ["r²SCAN+rVV10 single point with independent-particle optics (4 atoms, 784 k-points, 68 bands, k·p interpolation between the k-points): 46 s on 4 vCPUs (AMD EPYC)."]}}